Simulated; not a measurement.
{"material": "amorphous Al₇₃Mg₂₇ oxide", "family": "silicate glasses and oxynitrides", "design": {"base": "Al", "second": "Mg", "second_percent": 27, "third": null, "third_percent": 0, "fourth": null, "fourth_percent": 0, "nitrogen": 0}, "nominal_atomic_percent": {"Al": 30.87, "Mg": 11.42, "O": 57.72}, "method": "One cell of this glass, which learned potentials quenched from the melt and DFT then relaxed. One cell's values scatter about the glass's. Springs kept the hot anions from pairing. So fast a quench leaves more disorder than a real glass has, and the composition may really crystallise or unmix. VASP then calculated the cells in r²SCAN+rVV10 at one k-point, without spin. A cell counts as relaxed if no force is over 0.15 eV/Å. A learned potential proposes how the ions follow a strain or a field, and directions in which it slides are pinned. That can leave one cell's modulus a fifth too high. The moduli are Voigt's averages, an upper bound. Neighbours are counted within 1.32 times the cation's usual distance to its three nearest anions, and their means are over the cations. The mean bond length averages each kind of bond's median. The formation energy is from the elements' crystals and molecules, whose runs had their own cutoff and k-meshes, with no correction. The electrons' responses are plain r²SCAN's. The spectrum is of independent electrons on a finer mesh, with the empty bands raised by HSE06's shift. Tauc's line is fitted where α is 30,000 to 200,000 per cm, and no gap is given where it ends well below the cells' lowest transitions. The index is at 633 nm, from ε∞ in a finite field, with that spectrum's dispersion.", "check_against_measurements": {"summary": "Against measurements on dense films and bulk glasses of oxides and oxynitrides, this method's mean error, and its root-mean-square error in a change, were: density 1% low and 5% (45 cases); Young's modulus 18% low and 21% (29 cases); index 1% high and 3% (34 cases); dielectric constant κ 3% low and 37% (76 cases); Tauc gap 13% low and 23% (31 cases, and 1 with no value). Over amorphous materials of all sorts, they were 1% high and 2% for 50 bond lengths, and 1% high and 13% for 53 coordination numbers. No formation energy or thermal conductivity was compared.", "properties": {"density": {"bar": "met", "least_change_taken_as_resolved": "12%"}, "Young's modulus": {"bar": "missed, with an error in a change of 21% (23% among films), against a bar of 11% and 64% for predicting no change", "least_change_taken_as_resolved": "26%"}, "refractive index": {"bar": "missed, with an error in a change of 4.1% among films, against a bar of 3.5% and 19% for predicting no change", "least_change_taken_as_resolved": "7%"}, "dielectric constant κ": {"bar": "missed, with an error in a change of 37% (45% among films), against a bar of 15% and 90% for predicting no change", "least_change_taken_as_resolved": "57%"}, "Tauc gap": {"bar": "missed, with an error in a change of 23%, against a bar of 9% and 39% for predicting no change", "least_change_taken_as_resolved": "26%"}, "mean bond length": {"bar": "missed, with an error in a change of 2.7% among films, against a bar of 2% and 22% for predicting no change", "least_change_taken_as_resolved": "4%"}, "mean coordination number": {"bar": "missed, with an error in a change of 13% (15% among films), against a bar of 10% and 69% for predicting no change", "least_change_taken_as_resolved": "17%"}}}, "atoms_in_the_cell": {"Al": 30, "Mg": 12, "O": 57}, "density_g_per_cm3": 3.274, "youngs_modulus_gpa": 164.371, "mean_coordination": 4.905, "mean_bond_length_angstrom": 1.892, "formation_energy_ev_per_atom": -3.178, "bulk_modulus_gpa": 120.502, "shear_modulus_gpa": 64.578, "failures": [], "structure_from_the_learned_potential": {"cubic_cell_side_angstrom": 10.081, "positions_angstrom": {"Al": [[0.788, 8.609, 0.036], [5.591, 1.017, 9.65], [0.019, 1.118, 5.828], [3.471, 9.652, 1.187], [6.353, 2.362, 1.859], [2.036, 7.804, 2.875], [0.283, 3.319, 8.285], [7.592, 4.64, 8.181], [9.888, 6.028, 8.883], [6.634, 5.175, 3.017], [0.506, 8.859, 7.301], [3.201, 2.47, 1.164], [5.516, 0.089, 7.066], [5.274, 7.938, 10.025], [7.947, 7.681, 6.685], [1.868, 1.45, 3.422], [2.613, 4.664, 8.693], [3.018, 7.708, 7.461], [1.035, 4.047, 3.925], [8.147, 6.844, 0.722], [5.193, 6.238, 7.528], [4.385, 6.598, 2.023], [4.698, 0.817, 3.931], [5.149, 4.329, 0.17], [8.929, 1.324, 3.058], [0.485, 1.302, 0.475], [9.615, 8.711, 4.112], [6.184, 2.891, 5.098], [5.342, 3.22, 7.573], [2.41, 9.563, 5.451]], "Mg": [[4.944, 8.058, 4.894], [8.726, 3.593, 5.774], [9.241, 6.038, 3.685], [1.241, 5.956, 6.024], [4.173, 5.186, 4.906], [2.702, 2.874, 5.882], [8.983, 3.903, 1.052], [1.718, 4.888, 1.36], [6.749, 9.218, 2.08], [8.608, 0.821, 8.343], [2.858, 0.57, 8.34], [7.299, 10.011, 4.987]], "O": [[3.138, 1.092, 4.784], [4.526, 7.507, 8.508], [2.105, 6.141, 7.831], [9.555, 2.198, 7.153], [6.713, 0.407, 8.402], [1.986, 3.299, 7.715], [5.594, 2.256, 3.464], [6.132, 4.162, 1.695], [4.644, 3.511, 5.853], [6.988, 3.412, 6.792], [9.958, 4.905, 5.044], [0.922, 4.783, 9.591], [2.305, 3.107, 2.586], [0.44, 1.255, 2.242], [7.836, 6.283, 2.359], [1.907, 8.846, 1.383], [9.453, 7.423, 7.739], [5.729, 9.474, 3.761], [4.605, 1.644, 8.041], [9.86, 9.996, 9.74], [2.222, 1.374, 0.095], [3.464, 0.873, 2.361], [0.772, 9.978, 4.465], [8.587, 1.635, 4.779], [9.326, 4.686, 7.673], [4.253, 6.682, 6.135], [1.625, 7.993, 6.169], [3.836, 9.35, 6.739], [8.417, 9.668, 3.183], [6.479, 8.702, 6.362], [4.439, 4.733, 8.192], [6.517, 0.749, 1.088], [1.46, 0.414, 6.834], [4.879, 2.402, 0.587], [8.292, 5.396, 9.782], [1.801, 8.663, 8.654], [6.4, 3.679, 9.107], [9.65, 2.561, 9.761], [7.139, 4.275, 4.403], [5.846, 1.144, 5.646], [9.88, 7.203, 0.28], [2.704, 6.316, 2.232], [4.586, 8.306, 1.618], [0.413, 7.484, 3.285], [6.955, 6.195, 7.428], [8.112, 2.52, 2.122], [4.371, 9.749, 9.747], [8.583, 7.583, 5.027], [0.986, 2.42, 4.735], [2.366, 4.721, 4.89], [6.991, 8.098, 0.386], [5.215, 6.16, 3.51], [0.138, 4.616, 2.462], [3.258, 4.159, 0.291], [9.118, 9.706, 6.628], [5.124, 6.129, 0.507], [3.098, 8.528, 4.066]]}}, "structure_relaxed_by_dft": {"cubic_cell_side_angstrom": 10.07, "positions_angstrom": {"Al": [[0.798, 8.594, 0.033], [5.585, 1.019, 9.639], [0.016, 1.123, 5.819], [3.475, 9.646, 1.191], [6.337, 2.366, 1.854], [2.038, 7.796, 2.872], [0.286, 3.31, 8.28], [7.588, 4.627, 8.173], [9.892, 6.019, 8.862], [6.632, 5.176, 3.019], [0.494, 8.855, 7.296], [3.195, 2.468, 1.166], [5.5, 0.084, 7.059], [5.274, 7.936, 10.004], [7.927, 7.658, 6.681], [1.862, 1.442, 3.418], [2.609, 4.649, 8.689], [3.007, 7.702, 7.453], [1.037, 4.042, 3.918], [8.147, 6.838, 0.712], [5.179, 6.226, 7.52], [4.391, 6.59, 2.016], [4.702, 0.812, 3.947], [5.139, 4.327, 0.166], [8.906, 1.332, 3.049], [0.478, 1.297, 0.475], [9.602, 8.703, 4.098], [6.199, 2.88, 5.093], [5.336, 3.212, 7.563], [2.402, 9.554, 5.445]], "Mg": [[4.938, 8.038, 4.883], [8.723, 3.603, 5.772], [9.231, 6.032, 3.678], [1.254, 5.948, 6.014], [4.171, 5.176, 4.892], [2.705, 2.874, 5.874], [8.98, 3.902, 1.041], [1.715, 4.885, 1.363], [6.737, 9.2, 2.078], [8.59, 0.826, 8.332], [2.848, 0.574, 8.33], [7.302, 9.985, 4.999]], "O": [[3.134, 1.094, 4.785], [4.509, 7.496, 8.499], [2.084, 6.133, 7.84], [9.543, 2.2, 7.144], [6.699, 0.411, 8.386], [1.987, 3.287, 7.704], [5.594, 2.249, 3.465], [6.099, 4.166, 1.708], [4.653, 3.507, 5.842], [6.987, 3.4, 6.785], [9.954, 4.911, 5.041], [0.915, 4.755, 9.585], [2.294, 3.109, 2.586], [0.433, 1.253, 2.24], [7.827, 6.282, 2.35], [1.919, 8.829, 1.377], [9.434, 7.419, 7.735], [5.73, 9.455, 3.762], [4.591, 1.643, 8.03], [9.858, 9.978, 9.715], [2.213, 1.378, 0.092], [3.455, 0.878, 2.363], [0.771, 9.971, 4.458], [8.565, 1.641, 4.772], [9.321, 4.68, 7.662], [4.23, 6.671, 6.13], [1.615, 7.985, 6.165], [3.822, 9.338, 6.731], [8.407, 9.663, 3.175], [6.461, 8.679, 6.362], [4.429, 4.721, 8.186], [6.509, 0.747, 1.089], [1.453, 0.414, 6.823], [4.87, 2.4, 0.587], [8.286, 5.39, 9.765], [1.805, 8.658, 8.64], [6.397, 3.669, 9.101], [9.628, 2.55, 9.748], [7.148, 4.271, 4.397], [5.84, 1.131, 5.639], [9.884, 7.184, 0.279], [2.709, 6.307, 2.232], [4.591, 8.297, 1.61], [0.414, 7.476, 3.277], [6.94, 6.179, 7.414], [8.097, 2.528, 2.105], [4.361, 9.744, 9.734], [8.565, 7.583, 5.02], [0.98, 2.417, 4.732], [2.369, 4.707, 4.89], [6.992, 8.09, 0.371], [5.22, 6.17, 3.512], [0.132, 4.612, 2.459], [3.255, 4.161, 0.297], [9.101, 9.709, 6.619], [5.123, 6.125, 0.495], [3.097, 8.524, 4.065]]}}, "run_times": ["melt and quench on the learned potential PET-MAD-S 1.6 (with VASP's single points, to correct its pressure), 6 runs (97 to 99 atoms): 4,698 to 5,526 s each on 4 vCPUs (AMD EPYC).", "r²SCAN+rVV10 relaxation in VASP, 6 runs (97 to 99 atoms): 175 to 290 s each on 16 vCPUs (AMD EPYC).", "r²SCAN response to a field in VASP, 4 runs (97 atoms): 629 to 926 s each on 16 vCPUs (AMD EPYC).", "r²SCAN+rVV10 force constants in VASP, 4 runs (97 atoms): 505 to 742 s each on 16 vCPUs (AMD EPYC).", "r²SCAN+rVV10 elastic constants in VASP, 6 runs (97 to 99 atoms): 502 to 2,207 s each on 16 vCPUs (AMD EPYC).", "HSE06 levels in VASP, 4 runs (97 atoms): 122 to 129 s each on 16 vCPUs (AMD EPYC).", "r²SCAN optical spectrum in VASP, 4 runs (97 atoms): 260 to 531 s each on 16 vCPUs (AMD EPYC, Intel Xeon)."]}